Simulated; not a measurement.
{"formula": "SrZn2(AsO4)2", "space_group": "P2_1/c", "property": "point defect", "of": {"defect": "Zn vacancy", "site": ["Zn", "4e", 0.4276, 0.0735, 0.7217]}, "method": {"name": "r²SCAN supercell at one k-point, searched from several starting structures in PBEsol, corrected for its size, and set against HSE06's band edges", "program": "VASP 6.6.1, with our DFT code for the band edges and the permittivity, and pydefect 0.10.1 for the correction", "known_error": "This sort of defect wasn't checked systematically, but donors' levels deeper than 0.1 eV were 0.4 eV from measured ones on average, and anion vacancies' 0.6 eV, and localised holes were up to 0.8 eV too deep; formation energies were 0.5 eV off for Schottky and Frenkel pairs, nearly all in halides, and a like calculation of neutral oxygen vacancies was 0.8 eV off."}, "notes": ["The remaining notes are on the crystal's structure and ground state.", "The gap in r²SCAN is typically 20 to 30% too narrow, by our tests."], "caution": "Some of these results are doubtful; see the notes after them.", "structure": {"cell": {"a": 8.597, "b": 9.753, "c": 9.278, "beta": 92.06}, "sites": [["Sr", "4e", 0.2487, 0.0834, 0.1149], ["Zn", "4e", 0.0769, 0.6851, 0.0485], ["Zn", "4e", 0.4276, 0.0735, 0.7217], ["As", "4e", 0.0595, 0.0827, 0.7512], ["As", "4e", 0.4503, 0.7033, 0.062], ["O", "4e", 0.0195, 0.0647, 0.312], ["O", "4e", 0.0607, 0.6255, 0.6151], ["O", "4e", 0.0693, 0.2002, 0.6189], ["O", "4e", 0.2382, 0.0664, 0.8324], ["O", "4e", 0.2832, 0.6322, 0.0002], ["O", "4e", 0.4164, 0.2056, 0.5677], ["O", "4e", 0.4283, 0.6331, 0.6186], ["O", "4e", 0.4746, 0.1037, 0.3025]], "relaxed_in": "r²SCAN", "starting_structure": "a measured one from the Crystallography Open Database"}, "values": {"host_band_gap_eV": 5.08, "stable_charges": [2, 0, -1, -2], "further_charges_may_be_stable": true, "transition_levels": [{"charges": "+2/0", "above_valence_band_eV": 1.18, "below_conduction_band_eV": 3.9}, {"charges": "0/-1", "above_valence_band_eV": null, "below_conduction_band_eV": null}, {"charges": "-1/-2", "above_valence_band_eV": 2.67, "below_conduction_band_eV": 2.41, "kind": "hole localised at the defect"}], "formation_energy_with_fermi_level_at_valence_band_top_eV": {"+2": 1.95, "+1": 3.33, "0": 4.3, "-1": 5.61, "-2": 8.28}, "formation_energy_with_fermi_level_in_mid_gap_eV": 3.07, "growth_for_these_energies": {"favours_the_defect": "most", "chemical_potentials_from_elements_at_0_K_eV": {"Zn": -2.43}, "in_equilibrium_with": ["O₂ gas at 1000 K and 1 bar", "solid SrAs₂O₆ from the Materials Project"]}, "opposite_growth": {"chemical_potentials_from_elements_at_0_K_eV": {"Zn": -1.45}, "in_equilibrium_with": ["solid Sr₃(AsO₄)₂ from the Materials Project", "solid ZnO from the Materials Project", "solid Zn₃As₂O₆ from the Materials Project"], "adds_to_formation_energy_eV": 0.99}, "unpaired_electrons": {"+2": 0, "0": 0, "-1": 1, "-2": 0}, "capture_of_a_carrier": {"charge_before": -1, "captures": "electron", "zero_phonon_line_eV": 2.4, "relaxation_energy_eV": 1.32, "mean_phonon_energy_meV": 64, "huang_rhys_factor": 20.4, "classical_barrier_to_nonradiative_capture_eV": 0.23, "emission_peak_if_radiative_eV": 1.09, "emission_width_at_300_K_eV": 0.75}}, "ground_state": {"method": "r²SCAN", "program": "our DFT code", "energy_above_hull_meV_per_atom": 0, "magnetic_order": "none"}, "notes_on_the_results": {"notes": ["Charges from +4 to −2 were calculated, in a supercell of 104 atoms whose images lie 12.4 Å apart. There, at one mean-value k-point, away from Γ, VASP relaxed 57 defect structures with PBEsol, and then, with r²SCAN, the best at each charge that the defect held. A relaxation stops, often at its first step in the second functional, once it is predicted to gain under 4 meV more in the first or 8 meV in the second, and that gain is counted. One that runs out of steps may have up to 50 meV left. The size correction (after Kumagai and Oba) uses a static permittivity of 7.1 to 7.6 by axis. Of two sites it is on the one that is lowest at a charge of −2, by 0.18 eV in PBEsol. Its other charges were started only there, and on another site its levels may differ.", "Aligned by the mean electrostatic potential, HSE06's valence-band top lies 0.89 eV below r²SCAN's, and its conduction-band bottom 0.43 eV above r²SCAN's, whose gap is 3.75 eV with the supercell's settings. Unless it is said below, a deep level stays put while those edges move, so its depth changes by that edge's shift.", "The level (+2/0) takes more than one electron at once (negative U), and there the charge +1 lies 0.21 eV higher. The level (0/−1) isn't settled, since if the localised hole comes out too deep, it comes out too near the valence band. The crossing (0/−2) doesn't depend on that, and lies 1.99 eV above the valence-band top. At the level (−1/−2) the hole is localised on a single O (one with 1 As and 1 Sr neighbours). Its energy is taken from the orbital that it empties, in the distorted cell with that orbital filled, since r²SCAN would spread it out, and moves with the valence-band top from r²SCAN to HSE06.", "At a charge of −2, its 4 nearest O (at first 1.92 to 1.98 Å away) move about 0.2 Å outwards. At a charge of 0, one O atom nearby moves 1.3 Å towards the site, and then has 1 O at 1.47 Å, while 2 other O atoms move 0.7 to 0.9 Å towards the site. At a charge of +2, one O atom nearby moves 2.6 Å, into the empty site, and then has 2 O at 1.46 to 1.49 Å. At a charge of −1 the defect has the localised hole. 80% of its orbital is on one O, with 8% on another O nearby. The first O's bond to As, of 1.65 Å, lengthens by 0.09 Å, and its bond to Sr, of 2.40 Å, lengthens by 0.27 Å. The angle between those two bonds closes from 131° to 123°.", "At a charge of −1 the defect can capture an electron from the conduction-band bottom, which frees 2.40 eV. The atoms then move, by 3.7 amu^½ Å in mass-weighted distance, and give 1.32 eV to phonons, so the emission peaks at 1.09 eV. Of that relaxation, 0.33 eV is the correction for the cell's size, mostly for the ions' polarisation beyond it. The motion and its forces are only those within the cell. By the forces that set off that motion, the phonons' mean energy is 64 meV, and so the Huang–Rhys factor is 20. That makes the band 0.69 eV wide at half its height in the cold, and 0.75 eV at 300 K. The two states' parabolas cross 0.23 eV up, which is the classical barrier to capture without light. Any error in HSE06's gap passes into these energies. Stiff modes rule the phonons' mean energy, so the Huang–Rhys factor is a lower bound. The electron is taken from its band's edge, though by this method it first traps itself in this crystal, by 0.45 eV, which would lower the zero-phonon line by as much. In our tests in GaN, this method's emission peaks were 0.15 to 0.9 eV too low.", "At a charge of +4 at least one starting structure didn't settle, or rearranged the whole cell, and is left out. At a charge of 0 or above, the vacancy's holes can bond the anions around it in many ways. So further starting structures brought those anions together, or moved one towards the empty site. The most promising new structures, if any, were also relaxed in r²SCAN, and count where it finds them clearly lower. A still lower one isn't ruled out.", "These further numbers aren't settled. A state at a charge of +3 isn't counted, since this method can't put a further, loosely held hole on the same footing as the trapped first one. If it is counted, then by r²SCAN's own states, at +4, +3, +2, +1, 0, −1 and −2, without the trapped one, (+3/+2) lies 0.06 eV above the valence-band top.", "With the Fermi level at the valence-band top, As on Zn's site and a distant vacancy of As together cost 2.7 eV less, so there this vacancy may turn into such a pair. By this method a hole also traps itself in the perfect crystal, by 0.87 eV, so no more than the rest of its depth binds it to the defect.", "These numbers aren't settled, and are only for information. Counted from the valence-band top, the runs put the level (0/−1) at 1.30 eV.", "With the Fermi level at the valence-band top, the formation energy is 3.65 eV at a charge of +4. By these runs that charge is never stable, and in a larger cell the defect may not keep it.", "O₂ is taken as no richer than at 1000 K and 1 bar, and all else is at 0 K. With the Fermi level less than 0.94 eV below the conduction-band bottom its energy is below zero, so it would form until it had pushed the Fermi level back.", "Only the nearest neighbours are listed, so longer bonds may be left out. HSE06 often makes so wide a gap too narrow, by a few tenths of an eV or, in the widest, by over 2 eV, so levels may lie further from one edge or both than is given, and one just inside the true gap may be missed. The edges' error also passes into the formation energies of charged states, and of those with a shallow or localised carrier."]}, "run_times": {"this_property": ["Our DFT code, r²SCAN single point (52 atoms, 16 k-points): 14 s on 16 vCPUs (AMD EPYC).", "Our DFT code, HSE06 single point (52 atoms, 8 k-points): 3.6 min on 32 vCPUs (AMD EPYC).", "Our DFT code, r²SCAN single point with band energies (52 atoms, 36 k-points, bands at 4 k-points): 24 s on 16 vCPUs (AMD EPYC).", "Our DFT code, r²SCAN DFPT Γ-point phonons, permittivity and Born charges with their ground state (52 atoms, 16 k-points, further k-points of its own for the field's response): 5.8 min on 16 vCPUs (AMD EPYC).", "pydefect, finite-size charge corrections, 62 runs: 2 to 3 s each on 4 vCPUs, summing to 2.5 min.", "Its runs, timed or not, include those on the perfect crystal, and any on an element, but not those behind its hull of competing phases."]}}